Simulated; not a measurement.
{"formula": "BaAg2IrF8", "space_group": "P2/m", "property": "dielectric response", "method": {"name": "PBEsol+U (U = 2.5 eV on Ir) perturbation theory, at 0 K, in its magnetic order", "program": "dft", "known_error": "In our tests of PBEsol on magnetic insulators, nearly all with a U, the electronic permittivity was typically 17% above the measured one (17 crystals, whose mean errors ran from 5 to 40%), and the static one typically 15% off, mostly too high, and at worst by about 43% (19, many measured at room temperature), but no tested crystal had a moment on a 4d or 5d metal."}, "notes": ["The values leave out spin–orbit coupling.", "The remaining notes are on the crystal's structure and ground state.", "The magnetic orders were compared without spin–orbit coupling, which is strong on Ir, and can change which is lowest.", "r²SCAN can choose the wrong magnetic order, or give one to a crystal that really has none."], "caution": "Some of these results are doubtful; see the notes after them.", "values": {"static_permittivity": null, "electronic_permittivity": null, "ionic_permittivity": null, "refractive_index": null, "principal_refractive_indices": null, "birefringence": null, "reflectance_below_the_gap": null, "electronic_polarisability_Å3_per_formula_unit": null, "static_permittivity_tensor": null, "electronic_permittivity_tensor": null, "born_charges_e": null, "infrared_active_frequencies_cm-1": null, "permittivity_that_each_adds": null, "other_optical_frequencies_cm-1": null, "highest_polar_longitudinal_frequency_cm-1": null}, "structure": {"cell": {"a": 4.441, "b": 7.729, "c": 5.526, "beta": 97.59}, "sites": [["Ag", "2i", 0, 0.2521, 0], ["Ba", "1g", 0.5, 0, 0.5], ["Ir", "1h", 0.5, 0.5, 0.5], ["F", "2m", 0.0359, 0, 0.7587], ["F", "2n", 0.1223, 0.5, 0.2837], ["F", "4o", 0.4007, 0.3102, 0.7136]], "relaxed_in": "r²SCAN", "starting_structure": "a calculated one from the Alexandria database"}, "ground_state": {"method": "r²SCAN", "program": "dft", "energy_above_hull_meV_per_atom": 67, "magnetic_order": "antiferromagnetic"}, "notes_on_the_results": {"notes": ["Those differ slightly, which adds to the error of any difference between the runs, and can by itself fail a check.", "In r²SCAN the gap is under 0.3 eV, so the crystal was relaxed again in PBEsol+U, with a U of 2.5 eV on Ir. These results are for that crystal, and the structure that is given is the one from which it began. The new cell is 0.8% smaller, and its gap on the k-mesh is 0.21 eV.", "The numbers that follow are only as calculated, and are too unsure to count as results. In PBEsol+U the least direct gap is only 0.20 eV, under our limit of 0.3 eV, below which the response to a field may not be converged.", "Electronic permittivity ε∞, with the ions held: 4.55 along b, and from 3.51 to 4.83 in the plane of a and c, with a mean of 4.30. Well below the gap and above the vibrations, the mean gives a refractive index of 2.073, and the birefringence is 0.326. The least direct gap is only 0.20 eV in PBEsol+U, whose gaps are usually too narrow, so the electronic permittivity and the figures that grow with it may be too large. In our tests r²SCAN's ε∞ was 7% above measurement in GaAs, but 29% in Cu₂O, whose band edge has d states.", "Born charges in e, as means over directions: Ag +1.35 (principal values +0.88, +1.55 and +1.62), Ba +2.82 (principal values +2.23, +3.04 and +3.20), Ir +3.46 (principal values +2.68, +3.35 and +4.35), F1 −1.38 (principal values −1.60, −1.34 and −1.19), F2 −1.04 (principal values −2.14, −0.63 and −0.35), F3 −1.04 (principal values −1.86, −0.69 and −0.56).", "The static permittivity is too unsure to count as a result. A vibration at Γ is imaginary, at 919i cm⁻¹, so in PBEsol+U the crystal would distort, unless zero-point motion or heat holds it. The ions' response holds only at a minimum. Moving the atoms along the vibration at 919i cm⁻¹ would lower the space group to P-1. As calculated, the static permittivity would be 8.41 along b, and from 9.10 to 12.9 in the plane of a and c, with a mean of 10.1.", "Optical vibrations at Γ, without the longitudinal shift, run from 919i to 568 cm⁻¹, and number 33. The lowest optical vibration's kinetic energy is 100% F, and the highest one's 100% F. With the field that a long polar wave brings, the highest frequency in any direction is 579 cm⁻¹, and that vibration's kinetic energy is 81% F and 19% Ir.", "By site, the lowest vibration's kinetic energy is 97% F3.", "The remaining notes are on the crystal's structure and ground state.", "Without a U, the gap in r²SCAN of a compound with moments on an open d shell can be several times too narrow.", "Spin–orbit coupling takes the ground state's largest spin moment from 0.48 to 0.29 μB."]}, "run_times": {"this_property": ["PBEsol+U single point, 8 runs (24 atoms, spin-polarised): from 12 s (16 k-points, light settings) to 40 s (36 k-points) on 4 vCPUs, summing to 3.1 min.", "PBEsol+U single point, 2 runs (24 atoms, spin-polarised): 23 s (128 k-points) and 33 s (120 k-points) on 16 vCPUs (Intel Xeon).", "PBEsol+U search for the lowest filling of the orbitals, 2 runs (24 atoms, 9 k-points, spin-polarised, light settings): 15 to 61 s each on 4 vCPUs (AMD EPYC).", "PBEsol+U relaxation (24 atoms, 63 k-points, spin-polarised, 5 steps): 18 s on 16 vCPUs (Intel Xeon).", "PBEsol+U single point (24 atoms, 16 k-points, spin-polarised, light settings): 47 s on 4 vCPUs (Intel Xeon).", "PBEsol+U single point with band energies, 3 runs (24 atoms, 120 k-points, spin-polarised): from 21 s (bands at 17 k-points) to 86 s (bands at 119 k-points) on 16 vCPUs, summing to 2.5 min.", "PBEsol+U DFPT Γ-point phonons, permittivity and Born charges with their ground state (24 atoms, 120 k-points, 288-point k-mesh for the field's response in a reduced basis, spin-polarised): 2.7 h on 32 vCPUs (Intel Xeon).", "Together these used 89 vCPU-hours."]}}